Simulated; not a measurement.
{"formula": "Ca2Mg12Ga7", "space_group": "P-3", "property": "relaxed structure and formation energy", "method": {"name": "r²SCAN", "program": "dft", "known_error": "On alloys and other crystals with few anions or none in our tests, it missed measured formation enthalpies by 0.05 eV per atom and volumes by 1.5% on average. Its competing phases and elements may have used any of our builds. Put on one zero, their energies agreed within 0.13 meV per atom in nine of ten, but about one magnetic run in fifty ended in another state."}, "notes": ["The hull is built from a list of measured and predicted phases of these elements, in the same method. Most of those were relaxed by a learned potential and then loosely by DFT, which in a few left the potential's cell as it was.", "The states at the Fermi level are averaged over about 0.1 eV.", "A label such as Mg1 counts that element's sites, in the structure's order.", "The formation energy is relative to fcc Ca, hcp Mg and α-Ga.", "Our list of phases has no other structure of this formula, so none was compared."], "structure": {"cell": {"a": 11.88, "c": 3.624}, "sites": [["Ca", "2d", "1/3", "2/3", 0.2423], ["Mg", "6g", 0.0637, 0.4428, 0.7484], ["Mg", "6g", 0.0977, 0.2518, 0.2485], ["Ga", "1a", 0, 0, 0], ["Ga", "6g", 0.1348, 0.7084, 0.7445]], "relaxed_in": "r²SCAN", "before_relaxation": {"source": "a calculated one from the Alexandria database", "space_group": "P-3", "cell": {"a": 12.035, "c": 3.594}, "sites": [["Ca", "2d", "1/3", "2/3", 0.2437], ["Mg", "6g", 0.0651, 0.4444, 0.7492], ["Mg", "6g", 0.0959, 0.2512, 0.2507], ["Ga", "1a", 0, 0, 0], ["Ga", "6g", 0.1354, 0.7086, 0.7451]]}}, "values": {"formation_energy_eV_per_atom": -0.23, "energy_above_hull_meV_per_atom": 14, "cohesive_energy_eV_per_atom": 2.35, "band_gap_eV": 0.0, "states_at_fermi_level_per_eV_per_atom": 0.34, "unenhanced_sommerfeld_coefficient_mJ_per_K2_per_mol_of_atoms": 0.81, "density_g_per_cm3": 3.22, "volume_Å3_per_atom": 21.09, "magnetic_order": "none", "dimensions_of_bonding": 3, "is_polar": false, "nearest_neighbours_Å": {"Mg–Ga": 2.76, "Ca–Ga": 3.2}, "neighbours": {"Ca": "6 Ga (3 at 3.20 and 3 at 3.21 Å), 6 Mg (3 at 3.47 and 3 at 3.49 Å) and 2 Ca at 3.62 Å", "Mg1": "4 Ga at 2.78 to 2.83 Å, 4 Mg (1 at 3.07 and 3 at 3.08 Å) and 2 Ca at 3.47 and 3.49 Å", "Mg2": "4 Ga at 2.76 to 3.03 Å and 6 Mg (2 at 3.08, 2 at 3.17 and 2 at 3.19 Å)", "Ga1": "6 Mg at 2.76 Å", "Ga2": "7 Mg at 2.78 to 3.03 Å and 2 Ca at 3.20 and 3.21 Å"}, "shortest_distances_of_other_pairs_Å": {"Ga–Ga": 3.62}, "lowest_mixture_of_other_formulas": [{"formula": "Mg5Ga2", "space_group": "Ibam", "share_of_atoms": 0.5, "formation_energy_eV_per_atom": -0.142, "structure_is_from": "the Materials Project"}, {"formula": "CaMg2Ga2", "space_group": "I4/mmm", "share_of_atoms": 0.476, "formation_energy_eV_per_atom": -0.363, "structure_is_from": "Alexandria"}, {"formula": "Mg", "share_of_atoms": 0.024}], "energy_above_that_mixture_meV_per_atom": 14}, "notes_on_the_results": {"notes": ["DFT reaches this structure both by itself and after a learned potential has taken the relaxation's first steps. No distortion of lower symmetry was looked for, except any that an order of spins or orbitals brings, so the crystal may be unstable against one.", "The relaxed crystal is itself among the listed phases, one from Alexandria.", "No moments survive from a start with parallel spins."]}, "run_times": {"relaxation_and_ground_state": ["The learned potential PET-MAD, first guess at the structure, which DFT may not use (21 atoms): 13 s on 4 vCPUs (AMD EPYC).", "r²SCAN single point, 3 runs (21 atoms): from 14 s (72 k-points, light settings) to 28 s (28 k-points, spin-polarised) on 4 vCPUs (AMD EPYC), summing to 67 s.", "r²SCAN single point, 2 runs (21 atoms): 15 s (72 k-points, spin-polarised, light settings) and 18 s (252 k-points) on 16 vCPUs (AMD EPYC).", "r²SCAN relaxation, 3 runs (21 atoms): from 10 s (45 k-points, 4 steps) to 19 s (96 k-points, 6 steps) on 16 vCPUs, summing to 45 s.", "r²SCAN single point with band energies (21 atoms, 144 k-points, bands at 108 k-points): 23 s on 16 vCPUs (AMD EPYC).", "Together these used 32 vCPU-minutes."]}}